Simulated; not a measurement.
{"formula": "CoBe5", "space_group": "F-43m", "property": "Bader charges", "method": {"name": "r²SCAN, with Bader's analysis of the density", "program": "our DFT code", "known_error": "In our tests on over 100 crystals, our DFT code's and VASP's mean charges of an element differed by 0.01 e in the median, and by about 0.3 e at most, in perchlorates, where our DFT code's match a calculation with all the electrons."}, "notes": ["Sites are numbered by element in the order of the structure's list, and are given only where an element's atoms differ by 0.05 e or more.", "A Bader charge is not an oxidation state: in a salt it's usually smaller, and in an alloy it also counts how the atoms share the space.", "Our own script averages the atoms' charges, and gives any maximum of the density on a bond between two like atoms of a non-metal or metalloid to those atoms.", "Electrons between the atoms, as in an electride, count as an atom's unless the density has a maximum there.", "The remaining notes are on the crystal's structure and ground state.", "r²SCAN puts the magnetic metals Cr, Fe and Co too low in energy beside many of their compounds, so one that has been made can seem unstable, most of all where that element is among its competing phases."], "caution": "The crystal's structure or ground state is in some doubt; see the notes after the results.", "structure": {"cell": {"a": 5.763}, "sites": [["Co", "4a", 0, 0, 0], ["Be", "4c", 0.25, 0.25, 0.25], ["Be", "16e", 0.6257, 0.6257, 0.6257]], "relaxed_in": "r²SCAN", "starting_structure": "a calculated one from the Materials Project"}, "values": {"mean_charges_e": {"Co": -2.29, "Be": 1.42}, "charges_of_unlike_sites_e": {"Be1": 1.48, "Be2": 1.4}, "mean_basin_volumes_Å3": {"Co": 19.2, "Be": 2.4}, "electrons_outside_the_atoms_per_formula_unit": 4.8}, "ground_state": {"method": "r²SCAN", "program": "our DFT code", "energy_above_hull_meV_per_atom": 10, "magnetic_order": "ferromagnetic", "kind_of_order_is_decided_in_this_method": false}, "notes_on_the_results": {"notes": ["The density has maxima away from the nuclei, whose 4.80 electrons per formula unit belong to no atom.", "The basins leave out 34% of the cell, where the density is under 0.001 electrons per bohr³ or belongs to no atom.", "The remaining notes are on the crystal's structure and ground state.", "The magnetic order is undecided, since the lowest states are too close to rank with confidence. DFT often gives a metal weak moments that the real one lacks, so this one's may not be real."]}, "run_times": {"this_property": ["Our DFT code, r²SCAN single point with Bader charges (6 atoms, 12×12×12 k-mesh, spin-polarised): 85 s on 4 vCPUs (AMD EPYC)."]}}